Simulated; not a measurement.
{"formula": "RbCa(CO3)2", "space_group": "C2/c", "property": "band gap", "method": {"name": "HSE06, without phonons or spin–orbit coupling", "program": "dft", "known_error": "In our tests HSE06 and r²SCAN disagreed on which magnets are half-metals, as on Co₂MnSi and Co₂FeSi, and we have no test of one spin's gap against measurement."}, "notes": ["HSE06 exaggerates a metal's splitting of the spins, and can make a half-metal of one that really has no such gap, or no moments.", "The calculation keeps the crystal's symmetry, so it could miss a gap that needs orbitals or charges to order, or atoms to pair.", "The remaining notes are on the crystal's structure and ground state.", "r²SCAN can give a metal moments that are too large, or that the real one lacks, and can choose the wrong order."], "caution": "The crystal's structure or ground state is in some doubt; see the notes after the results.", "structure": {"cell": {"a": 8.745, "b": 9.929, "c": 7.152, "beta": 111.74}, "sites": [["Rb", "4e", 0, 0.124, 0.25], ["Ca", "4e", 0, 0.6072, 0.25], ["C", "8f", 0.2272, 0.3805, 0.2491], ["O", "8f", 0.0877, 0.3776, 0.1009], ["O", "8f", 0.1758, 0.2195, 0.7173], ["O", "8f", 0.2379, 0.0164, 0.637]], "relaxed_in": "r²SCAN", "starting_structure": "a calculated one from the Alexandria database"}, "values": {"band_gap_eV": 0.0, "gap_of_one_spin_eV": 7.61, "sizes_of_the_largest_moments_within_atomic_spheres_μB": {"O": 0.14}}, "ground_state": {"method": "r²SCAN", "program": "dft", "energy_above_hull_meV_per_atom": 62, "band_gap_eV": 0.0, "magnetic_order": "ferromagnetic", "kind_of_order_is_decided_in_this_method": false}, "notes_on_the_results": {"notes": ["It is a half-metal in HSE06: the majority spin has a gap of 7.61 eV, with the Fermi level about 1.2 eV above the gap's lower edge.", "In r²SCAN it is a half-metal too.", "The remaining notes are on the crystal's structure and ground state.", "The magnetic order is undecided, since a rougher run with opposed spins, which are slight within the atomic spheres, ended near or below parallel spins and wasn't followed up.", "The crystal's carriers and moments are those of holes in its anions' p bands. A functional without exact exchange spreads such holes too far, and so can a hybrid on the same symmetric structure. A real crystal would probably trap them, on single anions or in bonds between two, and not be a magnetic metal."]}, "run_times": {"this_property": ["HSE06 single point with band energies (20 atoms, 48 k-points, bands at 6 k-points, spin-polarised): 3.3 min on 16 vCPUs (Intel Xeon)."]}}